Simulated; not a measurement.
{"formula": "CaLaRh2N2", "space_group": "P-4m2", "property": "surface energy and work function", "of": {"face": "(1 0 1)", "terminations": ["Ca, with RhN2 at 0.85 Å beneath it as cut", "Rh, with La at 0.81 Å beneath it as cut"]}, "method": {"name": "r²SCAN on a slab", "program": "dft", "known_error": "In our r²SCAN tests, work functions were 0.2 eV too low on average and up to 0.7 (37 faces of 16 crystals), and five elements' mean surface energies within 21% of measurement; compounds' are untested."}, "notes": ["The surface stress is rough: in our test on one face of a metal, it went from 0.8 to 1.9 N/m with the mesh and the thickness.", "The cut breaks 13.0 Ca–Rh (3.19 Å), 13.0 La–Rh (3.26 Å), 3.3 Ca–La (3.60 Å), 3.3 Ca–N (2.57 Å), 3.3 La–La (3.78 Å), 3.3 La–N (2.65 Å) and 3.3 Rh–N (1.89 Å) bonds per nm², for the two new faces together.", "The slab's two sides differ, so its energy and stress are their means, and any pair of numbers is in the order of the terminations.", "The slab is bare and stoichiometric. A learned potential (PET-OMat) chose its cut and starting positions, from which r²SCAN relaxed it, with its middle held. A reconstruction may have been missed, and no other thickness was tried."], "structure": {"cell": {"a": 3.778, "c": 7.202}, "sites": [["Ca", "1a", 0, 0, 0], ["La", "1d", 0, 0, 0.5], ["Rh", "2f", 0.5, 0.5, 0.2413], ["N", "2g", 0, 0.5, 0.2411]], "relaxed_in": "r²SCAN", "starting_structure": "a calculated one from the Open Quantum Materials Database", "slab": {"atoms": 30, "thickness_A": 16.7, "surface_cell": {"a": 3.78, "b": 8.13, "gamma": 90.0}}}, "values": {"mean_surface_energy_J_per_m2": 1.41, "work_function_eV": [2.69, 3.01], "mean_tensile_surface_stress_averaged_over_directions_N_per_m": 1.4, "outer_atoms_move_out_from_slab_middle_A": [{"Ca": -0.35}, {"Rh": -0.47}]}, "ground_state": {"method": "r²SCAN", "program": "dft", "energy_above_hull_meV_per_atom": 0, "magnetic_order": "none"}, "notes_on_the_results": {"notes": ["Another cut of this face gives 1.38 J/m², as the mean of its two sides."]}, "run_times": {"this_property": ["The learned potential PET-OMat, first guess at the structure, which DFT may not use (6 atoms): 12 s on 4 vCPUs (AMD EPYC).", "The learned potential PET-OMat, screening and relaxations of candidate slabs, 3 runs (at most 112 atoms): from 68 s (1 face) to 3.4 min (12 faces) on 16 vCPUs (Intel Xeon), summing to 5.7 min.", "r²SCAN relaxation in a fixed cell, 5 runs (cell with vacuum): from 24 s (24 atoms, 49 k-points, 4 steps) to 2.6 min (48 atoms, 30 k-points, 7 steps) on 16 vCPUs (Intel Xeon), summing to 8.2 min.", "r²SCAN single point, 7 runs: from 22 s (12 atoms, 1,089 k-points) to 81 s (30 atoms, 105 k-points, cell with vacuum) on 16 vCPUs, summing to 5.9 min.", "r²SCAN single point, 2 runs (6 atoms): 88 s (2,160 k-points) and 2.0 min (2,100 k-points) on 4 vCPUs (Intel Xeon).", "Together these used 5.5 vCPU-hours.", "These runs were for 5 cuts of its faces together."]}}